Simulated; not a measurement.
{"material": "amorphous SiO₂/largely crystalline HfO₂ with an oxide layer of 75% Eu and 25% La", "family": "dipole layers between amorphous silica and largely crystalline hafnia", "design": {"dopant": "Eu", "codopant": "La", "share": 25}, "added_cations_1e14_per_cm2": {"Eu": 5.44, "La": 1.81}, "method": "Learned potentials made this structure. NEP89 quenched the two films, and PET-MAD relaxed them, and then, with every mass set to 25 u, melted the middle of the stack at 5000 K, held it at 3200 K for 4.5 ps, cooled it to 1400 K in 9 ps and then to 100 K, and relaxed it. r²SCAN in VASP at 420 eV (PAW, Γ point, dipole correction) then relaxed it for up to 12 steps, towards 0.12 eV/Å. Atoms tagged 0 stayed where the potentials put them, and those tagged 2 moved as one body. A threshold shift is the vacuum step of a blank, which is the same stack with a layer of HfO₂, less this stack's. The learned potential is poor for open 4f shells, so it melted Y in place of Eu, and only the DFT relaxation tells the two apart. There Eu is trivalent, with its 4f electrons held in the core, so their levels are left out of the gap. Our DFT code has no PAW file of Eu, Gd or Yb with 4f in the core, so VASP calculated these cells. The undoped ones are our DFT code's.", "check_against_measurements": "This method missed its check: for six elements, differences between mean shifts were 0.32 V off, where 0.25 was allowed and predicting no change gives 0.44. That supports a large change's direction, and not its size. The other quantities are unchecked. No measured shift was compared for Eu.", "limits": "There is no silicon channel, gate metal or fixed charge, and the layer was put at the interface by hand. The potentials have no explicit long-range electrostatics. PET-MAD's energies favour large dipoles more than r²SCAN's do, so it probably exaggerates differences between layers. The slab's free faces can set its gap. The melt's height is fixed by an assumed volume for each oxide, which the added thickness mostly repeats.", "note": "This is one small glass. Its step scatters from glass to glass by 0.6 to 1.2 V, depending on the layer, so only the mean of many is a prediction. A state's shares are of its weight inside VASP's PAW spheres, and another division would give other shares.", "zero_of_the_shifts": "The blank only adds HfO₂ to HfO₂, which should shift nothing, yet its vacuum step lies 0.26 ± 0.05 V from that of the stack with no layer, for an unknown cause. So the zero of these shifts is unsure by about that much, and those from the blank were mostly more negative than the measured ones.", "threshold_shift_of_all_cells_V": {"mean": -0.453, "standard_error": 0.068, "cells": 128, "mean_from_the_stack_with_no_layer": -0.188}, "r2SCAN": {"vacuum_step_hafnia_less_silica_eV": 0.622, "slab_gap_eV": 4.585, "highest_filled_state_shares": {"Si": 0.01, "O": 0.9, "Hf": 0.07, "Eu": 0.02, "La": 0.01}, "lowest_empty_state_shares": {"Si": 0.01, "O": 0.19, "Hf": 0.61, "Eu": 0.1, "La": 0.08}, "threshold_shift_V": -1.018, "largest_force_left_eV_per_angstrom": 0.115, "dopants": {"Eu": {"effective_coordination_number": 5.53, "oxygen_bond_angstrom": 2.317, "share_of_its_oxygens_on_Si": 0.5, "share_of_its_oxygens_on_Hf": 0.62}, "La": {"effective_coordination_number": 5.95, "oxygen_bond_angstrom": 2.484, "share_of_its_oxygens_on_Si": 0.29, "share_of_its_oxygens_on_Hf": 0.86}}, "Si_O_Si_bridges": 40, "oxygens_on_one_Si": 16, "O_O_bonds": 0}, "structure_from_the_learned_potentials": {"cell_angstrom": [10.5, 10.5, 30.0], "elements": "Si O O Si Si Si Si O O Si Si O Si O O O O O O Si O O Si O O O O Si O Si O Si O O O O O O Si O O O Si O Si O Si Si O Si O Si Si O O Si O O O O O O O Si O Si O O O O O O O O O O Hf O O O O O O Hf Hf O Hf Hf Hf Hf O Hf O O Hf Hf Hf O O O O O O Hf Hf O O O O O O O Hf O O Hf O O O O O Hf O Hf O O O O O O O Hf O Hf O Hf Hf O O O Hf O Hf Hf O O Eu La Eu Eu O O Eu O Eu O O O O O Eu O O La", "tags": "11100111110010101000110110011010100010101011100001110010100110110111010111121121121111111211121121112122112111212211122121112212122112112111221111111111111111111111", "positions_angstrom": [[4.78, 9.323, 13.893], [4.513, 1.884, 12.792], [10.252, 9.975, 12.308], [3.596, 3.694, 6.48], [5.059, 10.08, 8.3], [7.506, 4.577, 12.056], [1.587, 7.212, 11.533], [9.878, 1.884, 11.314], [3.145, 4.123, 12.972], [9.688, 6.334, 13.041], [6.963, 6.134, 8.068], [6.933, 4.547, 8.358], [9.481, 0.315, 11.132], [4.485, 0.013, 5.09], [6.89, 3.776, 13.292], [4.47, 0.942, 7.604], [1.822, 1.92, 12.402], [0.477, 1.61, 7.747], [4.698, 9.013, 7.152], [1.615, 8.083, 6.939], [2.246, 7.025, 12.971], [10.172, 5.698, 9.232], [4.222, 6.594, 6.433], [0.643, 4.129, 11.442], [7.697, 3.634, 10.733], [10.227, 4.294, 7.09], [6.672, 10.283, 8.467], [3.825, 8.913, 10.986], [8.429, 0.924, 14.475], [5.058, 1.201, 6.087], [10.087, 3.598, 16.939], [3.952, 9.093, 5.689], [9.901, 10.44, 9.59], [4.401, 7.62, 5.152], [2.312, 8.982, 5.73], [0.42, 6.954, 6.867], [10.468, 7.183, 11.873], [8.428, 6.353, 7.365], [4.425, 3.606, 9.57], [5.656, 6.439, 7.176], [7.919, 0.154, 11.641], [4.059, 3.789, 8.028], [3.284, 2.704, 12.202], [3.376, 2.962, 10.593], [7.16, 3.23, 9.251], [4.502, 2.638, 5.636], [7.608, 0.792, 7.568], [0.862, 3.185, 7.564], [8.03, 2.126, 8.439], [5.653, 6.363, 10.6], [0.121, 5.928, 14.33], [0.865, 4.894, 10.03], [9.959, 5.845, 7.606], [2.048, 3.235, 6.464], [6.73, 6.886, 9.489], [10.395, 0.1, 8.001], [4.82, 5.086, 10.103], [1.39, 3.783, 8.991], [3.802, 5.15, 5.832], [4.326, 9.787, 9.716], [2.209, 8.614, 10.921], [8.996, 0.065, 7.139], [10.437, 5.694, 19.865], [6.171, 3.08, 16.65], [0.916, 9.347, 7.74], [0.372, 2.734, 12.253], [5.711, 2.597, 9.616], [4.038, 9.638, 12.426], [6.688, 1.162, 6.252], [1.91, 6.072, 10.422], [2.917, 7.122, 7.348], [6.506, 5.875, 11.899], [3.685, 0.227, 20.738], [9.038, 7.865, 17.941], [1.128, 8.53, 20.413], [6.914, 0.405, 24.91], [4.722, 5.115, 18.078], [0.285, 6.161, 17.168], [8.844, 6.182, 23.27], [9.607, 2.722, 19.847], [3.5, 3.35, 18.022], [10.108, 4.141, 22.529], [10.291, 3.026, 13.716], [1.503, 4.278, 17.546], [6.997, 7.767, 17.551], [7.738, 8.713, 15.834], [9.819, 2.128, 15.476], [5.31, 7.135, 20.442], [0.373, 2.587, 21.563], [5.442, 5.982, 23.78], [9.217, 10.342, 20.111], [5.802, 2.379, 21.871], [5.482, 7.9, 13.92], [3.755, 9.573, 23.738], [7.211, 10.431, 20.119], [10.483, 6.106, 21.929], [7.781, 7.76, 22.564], [4.219, 2.741, 20.7], [6.694, 1.807, 20.097], [1.999, 3.87, 15.704], [6.827, 4.983, 24.754], [1.75, 3.555, 20.22], [0.547, 7.683, 23.034], [5.674, 10.024, 23.72], [2.906, 9.199, 19.564], [4.381, 8.107, 18.8], [7.588, 2.848, 22.82], [6.329, 6.288, 22.001], [6.648, 8.626, 20.965], [3.666, 7.992, 21.326], [2.166, 2.645, 22.655], [3.231, 0.268, 18.194], [2.919, 0.717, 22.482], [6.24, 8.052, 23.89], [7.693, 2.825, 16.188], [9.512, 7.166, 15.855], [4.246, 5.387, 20.087], [6.56, 0.437, 22.102], [4.8, 4.269, 22.756], [5.358, 6.838, 16.75], [3.688, 6.713, 24.282], [3.165, 4.319, 21.568], [9.298, 7.701, 21.113], [10.239, 1.197, 18.841], [8.723, 9.439, 23.181], [10.067, 0.973, 22.625], [6.02, 10.382, 14.142], [9.079, 2.569, 24.859], [6.766, 9.692, 18.271], [2.015, 5.808, 22.247], [4.635, 1.459, 23.306], [2.18, 5.3, 14.186], [9.268, 0.844, 17.16], [8.356, 1.098, 23.74], [1.358, 2.101, 17.95], [10.371, 9.448, 21.874], [8.481, 4.224, 23.955], [1.71, 8.466, 17.979], [1.228, 0.926, 20.391], [6.288, 3.729, 18.16], [2.638, 7.841, 23.038], [1.633, 9.772, 22.786], [2.922, 1.881, 19.411], [0.185, 7.434, 18.913], [8.982, 5.109, 12.306], [3.511, 9.543, 14.962], [1.366, 9.83, 13.794], [8.523, 4.521, 18.312], [6.659, 1.612, 12.889], [5.912, 5.962, 14.74], [0.996, 0.973, 15.169], [5.444, 1.63, 16.541], [7.249, 0.346, 16.352], [2.86, 5.82, 17.701], [3.336, 7.745, 16.657], [7.849, 6.068, 16.366], [8.492, 7.121, 13.809], [6.554, 6.322, 18.986], [5.237, 4.216, 15.967], [10.373, 8.74, 14.864], [8.399, 9.348, 13.648], [3.557, 6.248, 15.066], [4.654, 7.537, 10.99], [3.09, 1.607, 16.125]]}, "structure_after_r2SCAN": {"cell_angstrom": [10.5, 10.5, 30.0], "elements": "Si O O Si Si Si Si O O Si Si O Si O O O O O O Si O O Si O O O O Si O Si O Si O O O O O O Si O O O Si O Si O Si Si O Si O Si Si O O Si O O O O O O O Si O Si O O O O O O O O O O Hf O O O O O O Hf Hf O Hf Hf Hf Hf O Hf O O Hf Hf Hf O O O O O O Hf Hf O O O O O O O Hf O O Hf O O O O O Hf O Hf O O O O O O O Hf O Hf O Hf Hf O O O Hf O Hf Hf O O Eu La Eu Eu O O Eu O Eu O O O O O Eu O O La", "tags": "11100111110010101000110110011010100010101011100001110010100110110111010111121121121111111211121121112122112111212211122121112212122112112111221111111111111111111111", "positions_angstrom": [[5.056, 9.513, 13.804], [4.688, 1.992, 12.812], [10.432, 10.123, 12.241], [3.596, 3.694, 6.48], [5.059, 10.08, 8.3], [7.691, 4.712, 11.992], [1.716, 7.304, 11.45], [10.083, 2.026, 11.23], [3.323, 4.208, 12.924], [9.897, 6.398, 12.976], [6.963, 6.134, 8.068], [6.933, 4.547, 8.358], [9.636, 0.458, 11.102], [4.485, 0.013, 5.09], [7.194, 4.002, 13.332], [4.47, 0.942, 7.604], [1.978, 1.989, 12.425], [0.477, 1.61, 7.747], [4.698, 9.013, 7.152], [1.615, 8.083, 6.939], [2.469, 7.03, 12.818], [10.185, 5.705, 9.228], [4.222, 6.594, 6.433], [0.869, 4.255, 11.441], [7.742, 3.65, 10.74], [10.227, 4.294, 7.09], [6.672, 10.283, 8.467], [3.921, 8.985, 10.997], [8.778, 1.041, 14.444], [5.058, 1.201, 6.087], [10.5, 3.792, 16.942], [3.952, 9.093, 5.689], [9.958, 10.489, 9.575], [4.401, 7.62, 5.152], [2.312, 8.982, 5.73], [0.42, 6.954, 6.867], [10.622, 7.335, 11.845], [8.428, 6.353, 7.365], [4.468, 3.633, 9.562], [5.656, 6.439, 7.176], [8.078, 0.323, 11.584], [4.059, 3.789, 8.028], [3.439, 2.772, 12.207], [3.436, 2.977, 10.585], [7.19, 3.24, 9.257], [4.502, 2.638, 5.636], [7.608, 0.792, 7.568], [0.862, 3.185, 7.564], [8.03, 2.126, 8.439], [5.694, 6.406, 10.589], [0.387, 5.98, 14.215], [0.948, 4.971, 9.99], [9.959, 5.845, 7.606], [2.048, 3.235, 6.464], [6.753, 6.928, 9.458], [10.395, 0.1, 8.001], [4.872, 5.114, 10.102], [1.39, 3.783, 8.991], [3.802, 5.15, 5.832], [4.369, 9.842, 9.714], [2.308, 8.739, 10.906], [8.996, 0.065, 7.139], [10.99, 5.888, 19.688], [6.566, 3.293, 16.522], [0.916, 9.347, 7.74], [0.559, 2.853, 12.219], [5.745, 2.615, 9.613], [4.213, 9.766, 12.379], [6.688, 1.162, 6.252], [1.96, 6.215, 10.256], [2.917, 7.122, 7.348], [6.622, 5.953, 11.844], [4.213, 0.408, 20.589], [9.5, 8.062, 17.79], [1.647, 8.716, 20.295], [7.46, 0.617, 24.753], [5.157, 5.314, 17.974], [0.821, 6.409, 17.003], [9.39, 6.393, 23.113], [10.147, 2.89, 19.76], [3.951, 3.551, 17.902], [10.654, 4.353, 22.372], [10.462, 3.181, 13.661], [1.931, 4.485, 17.571], [7.43, 7.899, 17.486], [7.966, 8.822, 15.744], [10.123, 2.338, 15.461], [5.824, 7.34, 20.33], [0.921, 2.796, 21.435], [5.988, 6.193, 23.623], [9.763, 10.507, 19.991], [6.343, 2.59, 21.728], [5.82, 8.119, 13.759], [4.301, 9.784, 23.581], [7.762, 10.62, 20.018], [11.035, 6.317, 21.782], [8.327, 7.971, 22.407], [4.743, 2.916, 20.577], [7.275, 2.011, 19.959], [2.363, 4.074, 15.686], [7.373, 5.194, 24.597], [2.282, 3.775, 20.06], [1.093, 7.894, 22.877], [6.22, 10.236, 23.563], [3.418, 9.401, 19.433], [4.894, 8.303, 18.688], [8.134, 3.06, 22.663], [6.871, 6.494, 21.852], [7.178, 8.824, 20.848], [4.202, 8.206, 21.191], [2.712, 2.856, 22.498], [3.722, 0.47, 18.063], [3.465, 0.928, 22.325], [6.786, 8.264, 23.733], [8.105, 3.047, 16.093], [9.922, 7.251, 15.799], [4.746, 5.602, 19.988], [7.106, 0.649, 21.946], [5.346, 4.48, 22.6], [5.778, 6.978, 16.68], [4.234, 6.925, 24.125], [3.703, 4.518, 21.436], [9.837, 7.886, 20.954], [10.759, 1.373, 18.74], [9.269, 9.65, 23.024], [10.613, 1.185, 22.468], [6.293, 10.557, 14.072], [9.625, 2.78, 24.702], [7.257, 9.815, 18.243], [2.561, 6.019, 22.09], [5.181, 1.671, 23.149], [2.484, 5.444, 14.155], [9.647, 1.079, 17.148], [8.903, 1.309, 23.584], [1.842, 2.284, 17.849], [10.923, 9.652, 21.748], [9.027, 4.436, 23.798], [2.154, 8.722, 17.891], [1.772, 1.146, 20.275], [6.674, 3.888, 18.051], [3.184, 8.052, 22.881], [2.179, 9.983, 22.629], [3.451, 2.076, 19.272], [0.646, 7.665, 18.794], [9.174, 5.272, 12.083], [3.826, 9.743, 14.89], [1.607, 10.061, 13.719], [8.899, 4.605, 18.316], [6.923, 1.813, 12.88], [6.397, 6.17, 14.625], [1.284, 1.186, 15.153], [5.825, 1.859, 16.352], [7.605, 0.5, 16.337], [3.294, 5.999, 17.673], [3.744, 7.939, 16.521], [8.29, 6.196, 16.384], [8.695, 7.113, 13.801], [7.033, 6.469, 18.903], [5.637, 4.434, 15.862], [10.636, 8.825, 14.754], [8.556, 9.411, 13.573], [3.915, 6.418, 14.917], [4.71, 7.587, 10.97], [3.447, 1.851, 15.994]]}, "run_times": ["melt and quench of 2 cells with the learned potential PET-MAD, 64 runs (164 atoms): 1,841 to 7,386 s each on 4 vCPUs (AMD EPYC, Intel Xeon).", "r²SCAN relaxation in VASP, 128 runs (164 atoms): 1,684 to 7,032 s each on 16 vCPUs (AMD EPYC, Intel Xeon).", "HSE06 single point in VASP, 4 runs (164 atoms): 1,469 to 5,395 s each on 16 vCPUs (AMD EPYC, Intel Xeon)."]}